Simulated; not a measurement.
{"formula": "PdPtSb2", "space_group": "P-3m1", "property": "optical response and colour of a metal", "method": {"name": "r²SCAN", "program": "dft", "known_error": "In our tests on 21 metals, its reflectance near 633 nm missed the measured one by 4 percentage points in the median, but by 19 to 28 in copper, TiN and AuAl₂, and in an earlier test by 38 in VN."}, "notes": ["The spectrum is that of independent particles, without local fields or spin–orbit coupling. The free electrons' damping isn't calculated, but taken as 0.1 eV. The transitions between bands are smeared by 0.1 eV, and their lifetimes, which would smooth peaks and dips, are left out.", "A reflectance is a flat surface's at normal incidence, and the colour is that of its mirror reflection in daylight. They and ε are means over polarisations. The film is free-standing and has that mean ε, and the sunlight is AM1.5G. The sphere is far smaller than the wavelength, and a value for a range is a mean over photon energy.", "The lowest plasmon is taken as the first energy at which ε₁ rises through zero with an ε₂ under 2, or under 5 if that zero is sharp. The strongest peak of energy loss can lie far higher. Over 8 eV ε₁ often grazes zero, so the plasmon can be many eV wide, and another zero could have counted. Its energy hasn't been tested against measurement."], "values": {"unscreened_plasma_energy_of_free_electrons_eV": 6.29, "least_unscreened_plasma_energy_over_polarisations_eV": 5.93, "polarisation_of_plasmon_and_onset": "none, as they are those of the mean ε", "lowest_plasmon_eV": 15.74, "interband_onset_eV": null, "reflectance_percent": {"450 nm": 54, "550 nm": 67, "633 nm": 69, "650 nm": 69}, "permittivity_at_633_nm": {"ε1": -14, "ε2": 19}, "interband_ε2": {"0.5 eV": 50, "0.75 eV": 43, "1 eV": 40, "1.25 eV": 32, "1.5 eV": 28, "2 eV": 17, "3 eV": 8.6, "5 eV": 8.3}, "plasmonic_quality_−ε1/ε2_at_633_nm": 0.73, "colour_CIELAB": {"L*": 85, "a*": -2, "b*": 10, "C*": 11}, "sunlight_absorbed_by_an_opaque_piece_percent": 31, "daylight_through_a_10_nm_film_percent": 27, "width_of_hyperbolic_range_eV": 0.0, "absorption_of_a_small_sphere_in_water_um2_per_um3": {"400 to 700 nm": 21, "700 to 1350 nm": 3.9}, "mean_interband_ε2_from_800_to_2500_nm": 38}, "structure": {"cell": {"a": 4.127, "c": 5.638}, "sites": [["Pd", "1a", 0, 0, 0], ["Pt", "1b", 0, 0, 0.5], ["Sb", "2d", "1/3", "2/3", 0.2585]], "relaxed_in": "r²SCAN", "starting_structure": "a guess, made by putting other elements into another crystal's structure, and relaxing or resizing it with learned potentials"}, "ground_state": {"method": "r²SCAN", "program": "dft", "energy_above_hull_meV_per_atom": 39, "magnetic_order": "none"}, "notes_on_the_results": {"notes": ["The free electrons' plasma energy is 6.29 eV (6.5 across c and 5.9 along c). The mean ε₁ first rises through zero at 4.24 eV, but with an ε₂ of 7.6 that is too damped to count as a plasmon. The lowest zero that is sharp, or has little loss, is the plasmon at 15.74 eV.", "The mean ε₂ of the transitions between bands is already over 1 at 0.3 eV, the lowest energy that is looked at, so no onset is given. A clear window, in which it stays under 1 just above the plasmon, is looked for only where the plasmon lies under 5 eV.", "At 633 nm, depending on the polarisation, it reflects 72% across c and 63% along c, a contrast of 8 points by the unrounded values.", "The absorption of a small sphere of it in water has no strong, clear peak between 0.5 and 5 eV, but rises to 58 μm² per μm³ by 5 eV. The sphere's plasmon needs ε₁ near −3.5 and a small ε₂.", "From 3.40 eV to 4.99 eV, ε₁ is negative for one polarisation and positive for another. But to count as hyperbolic it has to be larger in size than ε₂ in both, and no such range is 0.05 eV wide. Within that stretch it comes nearest at 4.03 eV, where ε is −1.9 + 7.6i across c and 1.9 + 7.5i along c."]}, "run_times": {"this_property": ["r²SCAN single point with independent-particle optics (4 atoms, 864 k-points, 69 bands, k·p interpolation between the k-points): 45 s on 4 vCPUs (AMD EPYC)."]}}